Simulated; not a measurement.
{"formula": "LuAl3C3", "space_group": "P6_3/mmc", "property": "orbital make-up of the electronic states", "method": {"name": "r²SCAN, with Löwdin's projections of the states", "program": "our DFT code", "known_error": "In our tests on 61 crystals, our DFT code and VASP agreed within 0.05 eV on a centre and 1 point on a share nine times in ten, but another choice of orbitals often changes a share by 10 to 60% of itself, and typically moves a centre by 0.1 eV, or by 0.3 for an early metal's d and 0.7 for a metal's p."}, "notes": ["Our DFT code projects the states on free atoms' orbitals, made orthogonal by Löwdin's method, and our own script averages over energy, so counts and shares are approximate.", "A shell's centre is the mean energy of the middle 80% of its filled states, over all its element's atoms, and its marks are the means around their 10% and 90% points. Its count includes its share of the bonds, so a formally empty shell has one too.", "Energies are from the valence-band top, and states are counted down to −12 eV, or −17 for Lu 5d, Al 3p and C 2p. A shell may have gaps between its marks, so its centre is a mean and needn't be a level. Weight in a distant band can pull a mark far out, and the centre too.", "The shares of the highest filled and the lowest empty state are means over any states that are degenerate with them. Those within 0.3 eV can differ, since a flatter band nearby can outweigh that state.", "The rest of the states lies in shells that aren't named, such as most elements' outer s, or in no orbital, as between the atoms. Most metals' empty p shells aren't projected on, so their neighbours' counts and shares take in part of that weight.", "The d shell of Lu is wide enough to take in part of the neighbours' states, so its weight in the filled states can be too high.", "r²SCAN puts Lu's filled 4f levels too high, so their centre is too shallow.", "These states are calculated without spin–orbit coupling, which would split Lu 4f."], "caution": "The crystal's structure or ground state is in some doubt; see the notes after the results.", "structure": {"cell": {"a": 3.388, "c": 17.041}, "sites": [["Lu", "2a", 0, 0, 0], ["Al", "2c", "1/3", "2/3", 0.25], ["Al", "4f", "1/3", "2/3", 0.6323], ["C", "2d", "1/3", "2/3", 0.75], ["C", "4f", "1/3", "2/3", 0.0906]], "relaxed_in": "r²SCAN", "starting_structure": "a calculated one from the Materials Project"}, "values": {"filled_shells": {"Lu 5d": {"electrons_per_atom": 2.0, "centre_eV": null, "lower_mark_eV": null, "upper_mark_eV": -1.6}, "Lu 4f": {"electrons_per_atom": 14.0, "centre_eV": -4.07, "lower_mark_eV": -4.2, "upper_mark_eV": -3.9}, "Al 3p": {"electrons_per_atom": 1.5, "centre_eV": null, "lower_mark_eV": null, "upper_mark_eV": -2.1}, "C 2p": {"electrons_per_atom": 3.8, "centre_eV": -3.16, "lower_mark_eV": -6.1, "upper_mark_eV": -1.2}}, "shares_within_0.3_eV_of_the_valence_band_top_percent": {"C 2p": 89, "Al 3p": 2, "Lu 4f": 2, "Lu 5d": 2, "the rest": 5}, "shares_within_0.3_eV_of_the_conduction_band_bottom_percent": {"Lu 5d": 58, "C 2p": 14, "Al 3p": 12, "the rest": 16}, "shares_of_the_highest_filled_state_percent": {"C 2p": 93, "Lu 4f": 2, "the rest": 5}, "shares_of_the_lowest_empty_state_percent": {"Lu 5d": 59, "Al 3p": 11, "C 2p": 11, "the rest": 19}}, "ground_state": {"method": "r²SCAN", "program": "our DFT code", "energy_above_hull_meV_per_atom": 0, "magnetic_order": "none"}, "notes_on_the_results": {"notes": ["Part of Lu 5d lies far down, among the s bands, which pull its lower mark down to −11.0 eV, and can pull its centre too, which comes out at −4.31 eV, so neither is given as a value.", "Part of Al 3p lies far down, among the s bands, which pull its lower mark down to −12.4 eV, and can pull its centre too, which comes out at −6.45 eV, so neither is given as a value.", "The remaining notes are on the crystal's structure and ground state.", "In r²SCAN, a gap as narrow as this crystal's is often half the real one, or less."]}, "run_times": {"this_property": ["Our DFT code, r²SCAN single point with density of states (14 atoms, 300 k-points, 1,444-point k-mesh for the density of states): 6 s on 16 vCPUs (AMD EPYC)."]}}